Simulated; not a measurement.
{"formula": "Y2Pt4GeSi3", "space_group": "P-4m2", "property": "relaxed structure and formation energy", "method": {"name": "r²SCAN", "program": "our DFT code", "known_error": "On alloys and other crystals with few anions or none in our tests, it missed measured formation enthalpies by 0.05 eV per atom and volumes by 1.5% on average. Its competing phases and elements may have used any of our builds. Put on one zero, their energies agreed within 0.13 meV per atom in nine of ten, but about one magnetic run in fifty ended in another state."}, "notes": ["A learned potential took the relaxation's first steps, and DFT finished it. No distortion of lower symmetry was looked for, except any that an order of spins or orbitals brings, so the crystal may be unstable against one.", "The values with spin–orbit coupling rest on a further run, with no atom moved. All the others leave it out. In our tests on six compounds, our DFT code and VASP differed by 0.01 eV per atom on average in the coupling's effect on the formation energy.", "The hull is built from a list of measured and predicted phases of these elements, in the same method. Most of those were relaxed by a learned potential and then loosely by DFT, which in a few left the potential's cell as it was.", "In our tests the cohesive energies of 22 transition metals missed by 0.4 eV per atom on average, and a compound carries its elements' errors in proportion.", "The states at the Fermi level are averaged over about 0.1 eV.", "A label such as Pt1 counts that element's sites, in the structure's order.", "The formation energy is relative to hcp Y (ferromagnetic in r²SCAN, unlike the real metal; the moments lower that metal by about 40 meV per Y atom), fcc Pt, diamond Ge and diamond Si.", "Our list of phases has no other structure of this formula, so none was compared."], "structure": {"cell": {"a": 4.211, "c": 9.846}, "sites": [["Y", "2g", 0, 0.5, 0.2513], ["Pt", "1a", 0, 0, 0], ["Pt", "1b", 0.5, 0.5, 0], ["Pt", "2g", 0, 0.5, 0.6286], ["Ge", "1c", 0.5, 0.5, 0.5], ["Si", "1d", 0, 0, 0.5], ["Si", "2g", 0, 0.5, 0.8693]], "relaxed_in": "r²SCAN", "before_relaxation": {"source": "a calculated one from the Alexandria database", "space_group": "P-4m2", "cell": {"a": 4.245, "c": 9.89}, "sites": [["Y", "2g", 0, 0.5, 0.2496], ["Pt", "1a", 0, 0, 0], ["Pt", "1b", 0.5, 0.5, 0], ["Pt", "2g", 0, 0.5, 0.6306], ["Ge", "1c", 0.5, 0.5, 0.5], ["Si", "1d", 0, 0, 0.5], ["Si", "2g", 0, 0.5, 0.8707]]}}, "values": {"formation_energy_eV_per_atom": -1.104, "energy_above_hull_meV_per_atom": 8, "cohesive_energy_eV_per_atom": 5.99, "band_gap_eV": 0.0, "states_at_fermi_level_per_eV_per_atom": 0.43, "unenhanced_sommerfeld_coefficient_mJ_per_K2_per_mol_of_atoms": 1.02, "density_g_per_cm3": 10.6, "volume_Å3_per_atom": 17.46, "magnetic_order": "none", "formation_energy_with_spin_orbit_eV_per_atom": -1.092, "band_gap_with_spin_orbit_eV": 0.0, "states_at_fermi_level_with_spin_orbit_per_eV_per_atom": 0.43, "dimensions_of_bonding": 3, "is_polar": false, "nearest_neighbours_Å": {"Pt–Si": 2.37, "Pt–Ge": 2.46, "Y–Pt": 3.2}, "neighbours": {"Y": "8 Pt (4 at 3.20 and 4 at 3.25 Å), 6 Si (4 at 3.21 and 2 at 3.23 Å) and 2 Ge at 3.23 Å [1 more Si at 3.76 Å]", "Pt1 and Pt2": "4 Si at 2.47 Å, 4 Pt at 2.98 Å and 4 Y at 3.25 Å", "Pt3": "3 Si (1 at 2.37 and 2 at 2.46 Å), 2 Ge at 2.46 Å and 4 Y at 3.20 Å", "Ge": "4 Pt at 2.46 Å, 4 Si at 2.98 Å and 4 Y at 3.23 Å", "Si1": "4 Pt at 2.46 Å, 4 Ge at 2.98 Å and 4 Y at 3.23 Å", "Si2": "5 Pt (1 at 2.37 and 4 at 2.47 Å) and 4 Y at 3.21 Å [1 more Y at 3.76 Å]"}, "shortest_distances_of_other_pairs_Å": {"Si–Si": 3.94}, "lowest_mixture_of_other_formulas": [{"formula": "YPt2Si2", "space_group": "P4/nmm", "share_of_atoms": 0.5, "formation_energy_eV_per_atom": -1.167, "structure_is_from": "the Materials Project"}, {"formula": "YPt2GeSi", "space_group": "P4/nmm", "share_of_atoms": 0.5, "formation_energy_eV_per_atom": -1.058, "structure_is_from": "OQMD"}], "energy_above_that_mixture_meV_per_atom": 8}, "notes_on_the_results": {"notes": ["No lower state came from starting with parallel or opposed spins."]}, "run_times": {"relaxation_and_ground_state": ["The learned potential PET-MAD, first guess at the structure, which DFT may not use (10 atoms): 10 s on 4 vCPUs (AMD EPYC).", "Our DFT code, r²SCAN single point, 10 runs: from 12 s (10 atoms, 216 k-points, light settings) to 42 s (20 atoms, 98 k-points, spin-polarised, light settings) on 4 vCPUs (AMD EPYC), summing to 3.4 min.", "Our DFT code, r²SCAN single point, 2 runs (20 atoms, spin-polarised, light settings): 20 s (108 k-points) and 28 s (128 k-points) on 16 vCPUs (AMD EPYC).", "Our DFT code, r²SCAN relaxation, 2 runs (10 atoms, 5 steps): 10 s (256 k-points) and 15 s (486 k-points) on 16 vCPUs (AMD EPYC).", "Our DFT code, r²SCAN single point with band energies (10 atoms, 256 k-points, bands at 126 k-points): 13 s on 16 vCPUs (AMD EPYC).", "Our DFT code, r²SCAN single point with density of states (10 atoms, 147 k-points, 1,176-point k-mesh for the density of states): 20 s on 4 vCPUs (AMD EPYC).", "Our DFT code, r²SCAN+SOC single point with density of states (10 atoms, 147 k-points, 1,176-point k-mesh for the density of states): 28 s on 16 vCPUs (AMD EPYC).", "Together these used 46 vCPU-minutes."]}}